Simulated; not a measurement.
{"formula": "RbNaBeCl4", "space_group": "P2_1/m", "property": "band gap", "method": {"name": "HSE06, without phonons or spin–orbit coupling, but for the values that name the coupling", "program": "dft"}, "structure": {"cell": {"a": 6.199, "b": 6.727, "c": 8.69, "beta": 109.93}, "sites": [["Rb", "2e", 0.2134, 0.25, 0.4246], ["Na", "2e", 0.2839, 0.25, 0.9559], ["Be", "2e", 0.6998, 0.25, 0.8144], ["Cl", "2e", 0.8829, 0.25, 0.6594], ["Cl", "2e", 0.9048, 0.25, 0.0492], ["Cl", "4f", 0.5092, 0.508, 0.2285]], "relaxed_in": "r²SCAN+rVV10", "starting_structure": "a calculated one from the Alexandria database"}, "values": {"band_gap_eV": 6.77, "gap_type": "direct", "valence_top_at": "Γ", "conduction_bottom_at": "Γ", "least_direct_gap_eV": 6.77, "band_gap_with_spin_orbit_eV": 6.76}, "ground_state": {"method": "r²SCAN+rVV10", "program": "dft", "energy_above_hull_meV_per_atom": 5, "band_gap_eV": 6.07, "magnetic_order": "none"}, "notes_on_the_results": {"notes": ["The gap with spin–orbit coupling is HSE06's, less the 0.01 eV that the coupling takes from the gap in r²SCAN on this structure."], "on_the_method": {"known_error": "In our tests on 19 halides to which it gave over 6 eV, HSE06 was 2 eV narrower than the measured gap on average."}}, "run_times": {"this_property": ["HSE06 single point with band energies (14 atoms, 20 k-points, bands at 6 k-points): 13 s on 16 vCPUs (Intel Xeon).", "r²SCAN single point (14 atoms, 30 k-points): 13 s on 4 vCPUs (Intel Xeon).", "r²SCAN single point (14 atoms, 120 k-points): 4 s on 16 vCPUs (AMD EPYC).", "r²SCAN single point with band energies (14 atoms, 30 k-points, bands at 86 k-points): 12 s on 16 vCPUs (Intel Xeon).", "r²SCAN single point with band energies (14 atoms, 30 k-points, bands at 5 k-points): 12 s on 4 vCPUs (Intel Xeon).", "r²SCAN+SOC single point with band energies (14 atoms, 30 k-points, with a search for the band edges over many further k-points): 19 s on 16 vCPUs (Intel Xeon).", "Together these used 14 vCPU-minutes.", "Of these, the runs added for a study of the band edges with spin–orbit coupling (methods run: r²SCAN, r²SCAN+SOC) used 11 vCPU-minutes.", "A calculation may also rest on runs that weren't added for it."]}}